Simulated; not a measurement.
{"series": "Monolayers of CuInP₂S₆'s type, with X, Sb and S", "what_changes": "the element X", "about": "These values are gathered from the members' own records, and the series may have further members that aren't given here. A pair of members is compared in the methods that have both. The methods disagree on it if two put it in opposite orders, each by more than any stated margin, and it's otherwise too close to tell if one is within that margin. Signs are counted likewise. A percentage is null where the mean size is within the margin. Agreement between methods doesn't show that they're right.", "quantities": [{"quantity": "the size of the polarisation, in pC/m", "methods_and_checks": ["Plane-wave PAW DFT in VASP, for free-standing layers with static nuclei, each in its method's own structure. Any values in HSE06 or the RPA are instead single points on the r²SCAN+rVV10 structures. Each layer's type of structure is assumed, and it may never have been made in that form. The cell is hexagonal, with 10 atoms. The polar shift is the height of the mobile ion (Cu or Ag) over the middle of the chalcogens' two planes. The barrier is the top of the path over the polar form, with that form's lattice held. Polarisations, energies and gaps weren't checked against measurements. r²SCAN+rVV10's polar displacements are 21% off those measured in bulk crystals."], "members": [{"member": "AgSbP₂S₆", "note": "In PBEsol and LDA another form lies lower.", "PBEsol": 0.87, "LDA": 1.38, "r²SCAN+rVV10": 0.0, "r²SCAN": 0.0}, {"member": "CuSbP₂S₆", "note": "In r²SCAN+rVV10, PBEsol and LDA another form lies lower.", "r²SCAN+rVV10": 2.1, "r²SCAN": 1.93, "PBEsol": 2.38, "LDA": 2.52, "HSE06": 2.05}], "agreement": {"margin": 0.1, "all methods": {"on_each_member's_sign": {"agree": 1, "disagree": 0, "too_close_to_tell": 1}, "on_each_pair's_order": {"agree": 1, "disagree": 0}}, "LDA against PBEsol": {"on_each_member's_sign": {"agree": 2, "disagree": 0}, "on_each_pair's_order": {"agree": 1, "disagree": 0}, "mean_difference": 0.325, "mean_absolute_difference_as_percent_of_the_mean_size": 20.0, "mean_absolute_difference_in_changes_between_members_as_percent_of_their_mean_size": 24.5}, "r²SCAN+rVV10 against PBEsol": {"on_each_member's_sign": {"agree": 1, "disagree": 0, "too_close_to_tell": 1}, "on_each_pair's_order": {"agree": 1, "disagree": 0}, "mean_difference": -0.575, "mean_absolute_difference_as_percent_of_the_mean_size": 35.4, "mean_absolute_difference_in_changes_between_members_as_percent_of_their_mean_size": 39.1}, "r²SCAN against PBEsol": {"on_each_member's_sign": {"agree": 1, "disagree": 0, "too_close_to_tell": 1}, "on_each_pair's_order": {"agree": 1, "disagree": 0}, "mean_difference": -0.66, "mean_absolute_difference_as_percent_of_the_mean_size": 40.6, "mean_absolute_difference_in_changes_between_members_as_percent_of_their_mean_size": 27.8}}}, {"quantity": "the barrier to uniform reversal with the lattice held, in meV per cell", "methods_and_checks": ["Plane-wave PAW DFT in VASP, for free-standing layers with static nuclei, each in its method's own structure. Any values in HSE06 or the RPA are instead single points on the r²SCAN+rVV10 structures. Each layer's type of structure is assumed, and it may never have been made in that form. The cell is hexagonal, with 10 atoms. The polar shift is the height of the mobile ion (Cu or Ag) over the middle of the chalcogens' two planes. The barrier is the top of the path over the polar form, with that form's lattice held. Polarisations, energies and gaps weren't checked against measurements. r²SCAN+rVV10's polar displacements are 21% off those measured in bulk crystals."], "members": [{"member": "AgSbP₂S₆", "note": "In PBEsol and LDA another form lies lower.", "PBEsol": 1.6, "LDA": 14.93}, {"member": "CuSbP₂S₆", "note": "In r²SCAN+rVV10, PBEsol and LDA another form lies lower.", "r²SCAN+rVV10": 176.77, "r²SCAN": 207.67, "PBEsol": 143.19, "LDA": 141.08, "HSE06": 193.23}], "agreement": {"margin": 0.5, "all methods": {"on_each_member's_sign": {"agree": 2, "disagree": 0}, "on_each_pair's_order": {"agree": 1, "disagree": 0}}, "LDA against PBEsol": {"on_each_member's_sign": {"agree": 2, "disagree": 0}, "on_each_pair's_order": {"agree": 1, "disagree": 0}, "mean_difference": 5.61, "mean_absolute_difference_as_percent_of_the_mean_size": 10.7, "mean_absolute_difference_in_changes_between_members_as_percent_of_their_mean_size": 10.9}}}, {"quantity": "the energy with no polar shift over the polar form's, on that form's lattice, in meV per cell", "methods_and_checks": ["Plane-wave PAW DFT in VASP, for free-standing layers with static nuclei, each in its method's own structure. Any values in HSE06 or the RPA are instead single points on the r²SCAN+rVV10 structures. Each layer's type of structure is assumed, and it may never have been made in that form. The cell is hexagonal, with 10 atoms. The polar shift is the height of the mobile ion (Cu or Ag) over the middle of the chalcogens' two planes. The barrier is the top of the path over the polar form, with that form's lattice held. Polarisations, energies and gaps weren't checked against measurements. r²SCAN+rVV10's polar displacements are 21% off those measured in bulk crystals."], "members": [{"member": "AgSbP₂S₆", "note": "In PBEsol and LDA another form lies lower.", "r²SCAN+rVV10": 0.0, "r²SCAN": -0.02, "PBEsol": 1.6, "LDA": 14.93}, {"member": "CuSbP₂S₆", "note": "In r²SCAN+rVV10, PBEsol and LDA another form lies lower.", "r²SCAN+rVV10": 248.19, "r²SCAN": 308.2, "PBEsol": 194.4, "LDA": 179.56, "HSE06": 236.7}], "agreement": {"margin": 0.5, "all methods": {"on_each_member's_sign": {"agree": 1, "disagree": 0, "too_close_to_tell": 1}, "on_each_pair's_order": {"agree": 1, "disagree": 0}}, "r²SCAN against r²SCAN+rVV10": {"on_each_member's_sign": {"agree": 1, "disagree": 0, "too_close_to_tell": 1}, "on_each_pair's_order": {"agree": 1, "disagree": 0}, "mean_difference": 30.0, "mean_absolute_difference_as_percent_of_the_mean_size": 24.2, "mean_absolute_difference_in_changes_between_members_as_percent_of_their_mean_size": 24.2}, "PBEsol against r²SCAN+rVV10": {"on_each_member's_sign": {"agree": 1, "disagree": 0, "too_close_to_tell": 1}, "on_each_pair's_order": {"agree": 1, "disagree": 0}, "mean_difference": -26.1, "mean_absolute_difference_as_percent_of_the_mean_size": 22.3, "mean_absolute_difference_in_changes_between_members_as_percent_of_their_mean_size": 22.3}, "LDA against r²SCAN+rVV10": {"on_each_member's_sign": {"agree": 1, "disagree": 0, "too_close_to_tell": 1}, "on_each_pair's_order": {"agree": 1, "disagree": 0}, "mean_difference": -26.8, "mean_absolute_difference_as_percent_of_the_mean_size": 33.7, "mean_absolute_difference_in_changes_between_members_as_percent_of_their_mean_size": 33.7}}}, {"quantity": "the polar shift, in Å", "methods_and_checks": ["Plane-wave PAW DFT in VASP, for free-standing layers with static nuclei, each in its method's own structure. Any values in HSE06 or the RPA are instead single points on the r²SCAN+rVV10 structures. Each layer's type of structure is assumed, and it may never have been made in that form. The cell is hexagonal, with 10 atoms. The polar shift is the height of the mobile ion (Cu or Ag) over the middle of the chalcogens' two planes. The barrier is the top of the path over the polar form, with that form's lattice held. Polarisations, energies and gaps weren't checked against measurements. r²SCAN+rVV10's polar displacements are 21% off those measured in bulk crystals."], "members": [{"member": "AgSbP₂S₆", "note": "In PBEsol and LDA another form lies lower.", "r²SCAN+rVV10": 0.001, "r²SCAN": 0.003, "PBEsol": 0.283, "LDA": 0.459}, {"member": "CuSbP₂S₆", "note": "In r²SCAN+rVV10, PBEsol and LDA another form lies lower.", "r²SCAN+rVV10": 1.357, "r²SCAN": 1.393, "PBEsol": 1.345, "LDA": 1.342}], "agreement": {"margin": 0.01, "all methods": {"on_each_member's_sign": {"agree": 1, "disagree": 0, "too_close_to_tell": 1}, "on_each_pair's_order": {"agree": 1, "disagree": 0}}, "r²SCAN against r²SCAN+rVV10": {"on_each_member's_sign": {"agree": 1, "disagree": 0, "too_close_to_tell": 1}, "on_each_pair's_order": {"agree": 1, "disagree": 0}, "mean_difference": 0.019, "mean_absolute_difference_as_percent_of_the_mean_size": 2.8, "mean_absolute_difference_in_changes_between_members_as_percent_of_their_mean_size": 2.5}, "PBEsol against r²SCAN+rVV10": {"on_each_member's_sign": {"agree": 1, "disagree": 0, "too_close_to_tell": 1}, "on_each_pair's_order": {"agree": 1, "disagree": 0}, "mean_difference": 0.135, "mean_absolute_difference_as_percent_of_the_mean_size": 21.6, "mean_absolute_difference_in_changes_between_members_as_percent_of_their_mean_size": 21.7}, "LDA against r²SCAN+rVV10": {"on_each_member's_sign": {"agree": 1, "disagree": 0, "too_close_to_tell": 1}, "on_each_pair's_order": {"agree": 1, "disagree": 0}, "mean_difference": 0.222, "mean_absolute_difference_as_percent_of_the_mean_size": 34.8, "mean_absolute_difference_in_changes_between_members_as_percent_of_their_mean_size": 34.9}}}, {"quantity": "the gap, in eV", "methods_and_checks": ["Plane-wave PAW DFT in VASP, for free-standing layers with static nuclei, each in its method's own structure. Any values in HSE06 or the RPA are instead single points on the r²SCAN+rVV10 structures. Each layer's type of structure is assumed, and it may never have been made in that form. The cell is hexagonal, with 10 atoms. The polar shift is the height of the mobile ion (Cu or Ag) over the middle of the chalcogens' two planes. The barrier is the top of the path over the polar form, with that form's lattice held. Polarisations, energies and gaps weren't checked against measurements. r²SCAN+rVV10's polar displacements are 21% off those measured in bulk crystals."], "members": [{"member": "AgSbP₂S₆", "note": "In PBEsol and LDA another form lies lower.", "r²SCAN+rVV10": 1.918, "r²SCAN": 1.942, "PBEsol": 1.651, "PBEsol with spin–orbit coupling": 1.549, "LDA": 1.648, "HSE06": 2.402}, {"member": "CuSbP₂S₆", "note": "In r²SCAN+rVV10, PBEsol and LDA another form lies lower.", "r²SCAN+rVV10": 1.974, "r²SCAN": 1.996, "PBEsol": 1.717, "PBEsol with spin–orbit coupling": 1.6, "LDA": 1.678, "HSE06": 2.51}], "agreement": {"margin": 0.02, "all methods": {"on_each_member's_sign": {"agree": 2, "disagree": 0}, "on_each_pair's_order": {"agree": 1, "disagree": 0}}, "r²SCAN against r²SCAN+rVV10": {"on_each_member's_sign": {"agree": 2, "disagree": 0}, "on_each_pair's_order": {"agree": 1, "disagree": 0}, "mean_difference": 0.023, "mean_absolute_difference_as_percent_of_the_mean_size": 1.2, "mean_absolute_difference_in_changes_between_members_as_percent_of_their_mean_size": 3.6}, "PBEsol against r²SCAN+rVV10": {"on_each_member's_sign": {"agree": 2, "disagree": 0}, "on_each_pair's_order": {"agree": 1, "disagree": 0}, "mean_difference": -0.262, "mean_absolute_difference_as_percent_of_the_mean_size": 13.5, "mean_absolute_difference_in_changes_between_members_as_percent_of_their_mean_size": 17.9}, "PBEsol with spin–orbit coupling against r²SCAN+rVV10": {"on_each_member's_sign": {"agree": 2, "disagree": 0}, "on_each_pair's_order": {"agree": 1, "disagree": 0}, "mean_difference": -0.371, "mean_absolute_difference_as_percent_of_the_mean_size": 19.1, "mean_absolute_difference_in_changes_between_members_as_percent_of_their_mean_size": 8.9}, "LDA against r²SCAN+rVV10": {"on_each_member's_sign": {"agree": 2, "disagree": 0}, "on_each_pair's_order": {"agree": 1, "disagree": 0}, "mean_difference": -0.283, "mean_absolute_difference_as_percent_of_the_mean_size": 14.5, "mean_absolute_difference_in_changes_between_members_as_percent_of_their_mean_size": 46.4}, "HSE06 against r²SCAN+rVV10": {"on_each_member's_sign": {"agree": 2, "disagree": 0}, "on_each_pair's_order": {"agree": 1, "disagree": 0}, "mean_difference": 0.51, "mean_absolute_difference_as_percent_of_the_mean_size": 26.2, "mean_absolute_difference_in_changes_between_members_as_percent_of_their_mean_size": 92.9}}}]}